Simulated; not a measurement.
{"title": "The residual resistivity of Mo (bcc) with P on sites of Mo, 6.0 for each 100 of all its sites", "composition, at.%": {"Mo": 94.0, "P": 6.0}, "the perfect crystal": "Mo (bcc), Im-3m (229)", "series": ["The residual resistivity of Mo (bcc) with P on sites of Mo", "The residual resistivity of Mo (bcc) with defects, about 6 for each 100 of all the crystal's sites", "The residual resistivity of metals with P on sites of the host, about 6 for each 100 of all the crystal's sites"], "method": "The Kubo–Greenwood formula, summed by our own script on the levels and velocities of plane-wave PAW DFT in VASP 6.6.1, in r²SCAN, PBEsol and LDA, all on structures that PBEsol relaxed at 400 eV on 2×2×2 k-points. Each method has one self-consistent run on each cell, on 8 other inequivalent k-points, at 400 eV, with a Gaussian smearing of 0.1 eV and the PBE PAW datasets P and Mo. The runs have no spin, and no moments were tried. A periodic cell conducts perfectly by itself, so each one's conductivity, as a mean over directions, was summed with an added scattering rate η of 0.1 to 0.5 eV (a Lorentzian's half width), and fitted to 1/(ρ + aη) + cη. The result is the cells' mean ρ, and the extrapolation is our own. The atoms are at rest, so it leaves out phonons, as well as grain boundaries, surfaces, spin–orbit coupling and localisation beyond the cell.", "structures found by": "Three supercells of different shapes each had 200 Mo sites. In each, 12 random Mo atoms were replaced by P. Each cell was shaken and relaxed on the learned potential PET-MAD, and PBEsol then relaxed its atoms and its cell. The disorder is frozen in, and wasn't annealed. We didn't calculate whether the crystal would hold so much, or would hold it in this form, so a real film may instead have other defects, clusters or a second phase.", "our tests": "We compared about 680 of our results with about 3 defects for each 100 sites, in PBEsol, with the dilute limit by another method and program, which they needn't match exactly. In hosts with ample carriers, about 530 defects with no spin gave a median of 0.99 times that limit, with four fifths between 0.78 and 1.22 times, and all between 0.3 and 2.5. Another 70 weak scatterers, whose limit is under 5 µΩ·cm, gave 0.8 to 2.3 times, and 34 that were run with spin 0.2 to 1.9. In semimetals and other hosts with few carriers, 46 gave 0.1 to 3.3 times. That leaves out the cases that we call unresolved and ten whose guests lay in another place, and no larger amount was compared. The functionals share these errors, so their spread is no bound on them.", "lab check": "This method narrowly passed its lab check on crystals. r²SCAN (or PBEsol, for three with moments) was off by a factor of 1.32 on average, where our limit for passing is 1.35, against the measured residual resistivities of 21 crystals with 2 to 26% of vacancies or solutes. It gave 0.6 to 1.3 times the measured value, but 3.5 times for one nitride whose perfect crystal is unstable. It put in the right order all ten pairs that differ only in amount, and whose measured values differ by over 20%. None had interstitials or exchanged atoms, and none was of NiAl, TiN, Ru, Mo, Rh or Ir.", "results": {"r²SCAN": {"the residual resistivity, in µΩ·cm": 45.1, "the same from each cell alone, µΩ·cm": [46.4, 43.1, 45.8], "the same from η of 0.2 to 0.6 eV, µΩ·cm": 46.8, "the same for the perfect crystal, which should give zero, µΩ·cm": 0.1, "states at the Fermi level, per eV and atom": 0.56, "the perfect crystal's states there": 0.52}, "PBEsol": {"the residual resistivity, in µΩ·cm": 44.1, "the same from each cell alone, µΩ·cm": [47.7, 41.7, 43.0], "the same from η of 0.2 to 0.6 eV, µΩ·cm": 45.7, "the same for the perfect crystal, which should give zero, µΩ·cm": 0.1, "states at the Fermi level, per eV and atom": 0.61, "the perfect crystal's states there": 0.57}, "LDA": {"the residual resistivity, in µΩ·cm": 43.8, "the same from each cell alone, µΩ·cm": [47.6, 41.4, 42.4], "the same from η of 0.2 to 0.6 eV, µΩ·cm": 45.4, "the same for the perfect crystal, which should give zero, µΩ·cm": 0.1, "states at the Fermi level, per eV and atom": 0.61, "the perfect crystal's states there": 0.57}}, "the methods' range, as % of their mean": 3, "the resistivity over the number of defects for each 100 of all the sites, µΩ·cm": {"r²SCAN": 7.5, "PBEsol": 7.4, "LDA": 7.3}, "each element's rough share of the states at the Fermi level within the atoms' spheres, in r²SCAN, %": {"Mo": 99, "P": 1}, "the relaxed cells, in PBEsol": {"density, g/cm³": 10.2, "the perfect crystal's density, g/cm³": 10.5, "swelling over the perfect crystal with as many sites, % by volume (unsure by 0.5 points or more)": -1.6, "the largest principal strain of any cell against the perfect crystal, at equal volumes, % (unsure by up to 2 points)": 0.3, "rms move of the atoms from their sites, Å": 0.05, "shortest and typical distance from an atom of the first element to the nearest of the second, Å": {"P–P": [3.04, 3.4], "P–Mo": [2.46, 2.59], "Mo–Mo": [2.6, 2.67]}}, "the first cell": {"vectors, Å": [[-3.113, -6.22, -12.428], [3.109, -12.404, 6.197], [-13.977, -1.547, 4.648]], "atoms, Å": [["P", -4.7, -17.06, -4.73], ["P", -7.78, -17.04, 1.55], ["P", -1.72, -14.15, -1.76], ["P", 0.08, -12.31, 0.09], ["P", -9.3, -9.38, 0.0], ["P", -9.27, -6.14, 0.0], ["P", -9.32, -12.4, 6.2], ["P", -1.55, -4.65, -1.65], ["P", 0.03, -9.28, 3.1], ["P", -4.62, -7.74, 4.65], ["P", -1.62, -4.72, 1.65], ["P", -10.9, -4.63, 4.63], ["Mo", -9.33, -18.63, -3.13], ["Mo", -7.76, -17.08, -4.67], ["Mo", -6.21, -15.52, -6.25], ["Mo", -6.22, -18.63, -3.12], ["Mo", -3.13, -15.55, -6.22], ["Mo", -1.57, -13.98, -7.77], ["Mo", -1.56, -17.12, -4.7], ["Mo", -14.0, -13.97, -4.69], ["Mo", -12.46, -12.43, -6.25], ["Mo", -14.0, -17.08, -1.59], ["Mo", -12.43, -15.52, -3.12], ["Mo", -10.89, -13.96, -4.68], ["Mo", -9.33, -12.43, -6.24], ["Mo", -7.79, -10.88, -7.77], ["Mo", -6.22, -9.34, -9.34], ["Mo", -4.67, -7.8, -10.9], ["Mo", -12.46, -18.63, -0.04], ["Mo", -10.88, -17.09, -1.57], ["Mo", -9.33, -15.53, -3.13], ["Mo", -7.78, -13.97, -4.7], ["Mo", -6.23, -12.43, -6.24], ["Mo", -4.67, -10.87, -7.77], ["Mo", -3.12, -9.35, -9.34], ["Mo", -7.78, -17.07, -1.57], ["Mo", -6.22, -15.53, -3.14], ["Mo", -4.68, -13.98, -4.69], ["Mo", -3.12, -12.43, -6.23], ["Mo", -1.56, -10.88, -7.77], ["Mo", -4.68, -17.1, -1.59], ["Mo", -3.16, -15.57, -3.19], ["Mo", -1.56, -13.98, -4.69], ["Mo", -0.01, -15.53, -3.13], ["Mo", -15.54, -9.34, -6.24], ["Mo", -13.98, -7.79, -7.77], ["Mo", -13.97, -10.87, -4.68], ["Mo", -12.44, -9.33, -6.22], ["Mo", -10.87, -7.77, -7.78], ["Mo", -13.98, -13.97, -1.57], ["Mo", -12.43, -12.41, -3.11], ["Mo", -10.87, -10.86, -4.68], ["Mo", -9.33, -9.31, -6.21], ["Mo", -7.77, -7.78, -7.76], ["Mo", -6.23, -6.24, -9.33], ["Mo", -12.43, -15.52, -0.01], ["Mo", -10.88, -13.98, -1.57], ["Mo", -9.33, -12.43, -3.12], ["Mo", -7.76, -10.86, -4.66], ["Mo", -6.23, -9.32, -6.23], ["Mo", -4.67, -7.75, -7.78], ["Mo", -3.1, -6.24, -9.33], ["Mo", -10.88, -17.05, 1.54], ["Mo", -9.32, -15.51, -0.02], ["Mo", -7.75, -13.97, -1.59], ["Mo", -6.22, -12.42, -3.13], ["Mo", -4.66, -10.88, -4.68], ["Mo", -3.11, -9.31, -6.21], ["Mo", -1.56, -7.77, -7.77], ["Mo", -6.23, -15.52, -0.01], ["Mo", -4.66, -13.98, -1.58], ["Mo", -3.1, -12.43, -3.11], ["Mo", -1.56, -10.88, -4.66], ["Mo", -3.1, -15.5, -0.05], ["Mo", -0.04, -12.45, -3.09], ["Mo", -0.04, -15.48, -0.06], ["Mo", -13.98, -7.76, -4.66], ["Mo", -12.43, -6.21, -6.21], ["Mo", -13.98, -10.86, -1.57], ["Mo", -12.43, -9.3, -3.1], ["Mo", -10.88, -7.77, -4.67], ["Mo", -9.34, -6.2, -6.18], ["Mo", -12.45, -12.42, 0.01], ["Mo", -10.86, -10.87, -1.56], ["Mo", -9.33, -9.31, -3.09], ["Mo", -7.77, -7.75, -4.65], ["Mo", -6.22, -6.22, -6.21], ["Mo", -4.67, -4.66, -7.78], ["Mo", -12.41, -15.48, 3.11], ["Mo", -10.88, -13.95, 1.55], ["Mo", -9.33, -12.41, 0.0], ["Mo", -7.77, -10.86, -1.55], ["Mo", -6.21, -9.31, -3.11], ["Mo", -4.66, -7.76, -4.67], ["Mo", -3.11, -6.2, -6.22], ["Mo", -9.31, -15.52, 3.08], ["Mo", -7.76, -13.97, 1.53], ["Mo", -6.2, -12.42, -0.02], ["Mo", -4.65, -10.87, -1.57], ["Mo", -3.09, -9.3, -3.1], ["Mo", -1.54, -7.76, -4.67], ["Mo", -6.22, -15.52, 3.07], ["Mo", -4.64, -13.96, 1.53], ["Mo", -3.07, -12.42, -0.04], ["Mo", -1.53, -10.82, -1.53], ["Mo", -13.96, -10.85, 1.56], ["Mo", -1.52, -13.91, 1.53], ["Mo", 1.55, -13.91, 1.52], ["Mo", -15.53, -6.2, -3.11], ["Mo", -13.96, -7.75, -1.57], ["Mo", -12.42, -6.2, -3.11], ["Mo", -12.41, -9.3, 0.0], ["Mo", -10.83, -7.75, -1.53], ["Mo", -9.34, -6.19, -3.1], ["Mo", -7.76, -4.65, -4.68], ["Mo", -12.43, -12.41, 3.13], ["Mo", -10.86, -10.86, 1.54], ["Mo", -7.8, -7.76, -1.53], ["Mo", -6.21, -6.2, -3.11], ["Mo", -4.67, -4.64, -4.68], ["Mo", -10.84, -13.94, 4.65], ["Mo", -9.32, -12.4, 3.1], ["Mo", -7.75, -10.87, 1.54], ["Mo", -6.23, -9.31, -0.01], ["Mo", -4.66, -7.75, -1.55], ["Mo", -3.1, -6.2, -3.11], ["Mo", -1.54, -4.63, -4.67], ["Mo", -9.32, -15.5, 6.19], ["Mo", -7.77, -13.95, 4.63], ["Mo", -6.21, -12.41, 3.09], ["Mo", -4.64, -10.86, 1.53], ["Mo", -3.11, -9.3, 0.01], ["Mo", -1.55, -7.73, -1.55], ["Mo", -4.64, -13.95, 4.64], ["Mo", -3.1, -12.4, 3.08], ["Mo", -1.53, -10.82, 1.57], ["Mo", 0.0, -9.28, 0.01], ["Mo", -1.55, -13.96, 4.64], ["Mo", 0.01, -12.4, 3.09], ["Mo", 1.54, -10.82, 1.56], ["Mo", -13.98, -4.63, -1.56], ["Mo", -13.98, -7.74, 1.55], ["Mo", -12.42, -6.2, -0.01], ["Mo", -10.86, -4.67, -1.53], ["Mo", -12.42, -9.28, 3.1], ["Mo", -10.83, -7.75, 1.52], ["Mo", -7.76, -4.66, -1.56], ["Mo", -6.21, -3.09, -3.12], ["Mo", -10.86, -10.85, 4.66], ["Mo", -9.32, -9.3, 3.07], ["Mo", -7.78, -7.76, 1.52], ["Mo", -6.23, -6.21, -0.01], ["Mo", -4.64, -4.64, -1.56], ["Mo", -3.09, -3.08, -3.12], ["Mo", -10.86, -13.94, 7.72], ["Mo", -7.76, -10.86, 4.64], ["Mo", -6.21, -9.3, 3.1], ["Mo", -4.66, -7.75, 1.55], ["Mo", -3.09, -6.19, 0.0], ["Mo", -7.77, -13.95, 7.74], ["Mo", -6.22, -12.42, 6.19], ["Mo", -4.65, -10.85, 4.63], ["Mo", -3.13, -9.29, 3.1], ["Mo", -1.54, -7.75, 1.56], ["Mo", -0.03, -6.17, 0.0], ["Mo", -3.1, -12.39, 6.2], ["Mo", -1.54, -10.84, 4.62], ["Mo", -0.01, -12.4, 6.18], ["Mo", 1.54, -10.85, 4.63], ["Mo", -13.97, -4.66, 1.54], ["Mo", -12.41, -6.19, 3.11], ["Mo", -10.86, -4.66, 1.52], ["Mo", -9.32, -3.09, -0.01], ["Mo", -12.43, -9.29, 6.21], ["Mo", -10.86, -7.75, 4.63], ["Mo", -9.34, -6.19, 3.07], ["Mo", -7.75, -4.67, 1.55], ["Mo", -6.21, -3.1, -0.01], ["Mo", -10.84, -10.86, 7.74], ["Mo", -9.32, -9.31, 6.17], ["Mo", -7.75, -7.75, 4.63], ["Mo", -6.21, -6.22, 3.09], ["Mo", -4.64, -4.64, 1.54], ["Mo", -3.06, -3.15, -0.02], ["Mo", -1.54, -1.56, -1.56], ["Mo", -9.32, -12.42, 9.29], ["Mo", -7.76, -10.85, 7.73], ["Mo", -6.21, -9.29, 6.18], ["Mo", -3.12, -6.23, 3.11], ["Mo", -0.06, -3.14, -0.02], ["Mo", -1.52, -7.77, 4.64], ["Mo", -0.01, -6.19, 3.09], ["Mo", -12.44, -3.12, 3.1], ["Mo", -12.41, -6.18, 6.16], ["Mo", -9.34, -3.1, 3.1], ["Mo", -7.76, -1.57, 1.55], ["Mo", -7.78, -4.66, 4.65], ["Mo", -6.22, -3.1, 3.1], ["Mo", -4.66, -1.54, 1.55], ["Mo", -13.97, -1.56, 4.64]]}, "run_times": ["relaxations with the learned potential PET-MAD, and not DFT, 4 runs (200 atoms): 28 to 41 s each on 4 vCPUs (AMD EPYC).", "PBEsol relaxation, in VASP, 5 runs (200 atoms): 509 to 4,237 s each on 32 vCPUs (AMD EPYC).", "r²SCAN single point with optical matrix elements, in VASP, 6 runs (200 atoms): 2,069 to 5,071 s each on 32 vCPUs (AMD EPYC, Intel Xeon).", "PBEsol single point with optical matrix elements, in VASP, 6 runs (200 atoms): 1,168 to 2,168 s each on 32 vCPUs (AMD EPYC, Intel Xeon).", "LDA single point with optical matrix elements, in VASP, 6 runs (200 atoms): 1,130 to 3,041 s each on 32 vCPUs (AMD EPYC, Intel Xeon)."]}